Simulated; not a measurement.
{"formula": "Nb2.25Mo0.75B2", "space_group": "P4/mbm", "property": "random alloy", "of": {"alloy": "(Nb1-xMox)3B2", "x": 0.25}, "method": {"name": "r²SCAN on a special quasirandom cell of 60 atoms, at 0 K and without the entropy of mixing", "program": "The DFT code, and icet 4.0 for the arrangement", "known_error": "We have no test on such alloys, and in our tests on eight alloys of two metals, the mixing energy missed the measured or fitted one by 17 meV per atom on average, and by 48 in Cu–Au."}, "notes": ["Neither end member was found to have moments, and the cell was calculated without spin.", "Mo is spread evenly over 2 kinds of site, though real atoms may prefer one.", "The formation energy is relative to bcc Nb, bcc Mo and α-rhombohedral B."], "structure": {"cell": {"a": 6.149, "c": 3.263}, "sites": [[{"Nb": 0.75, "Mo": 0.25}, "2a", 0, 0, 0], [{"Nb": 0.75, "Mo": 0.25}, "4h", 0.1774, 0.6774, 0.5], ["B", "4g", 0.3929, 0.8929, 0]], "relaxed_in": "r²SCAN", "starting_structure": "one between the relaxed Nb3B2 and Mo3B2, both begun in the structure of Nb3B2, which is a calculated one from the Materials Project"}, "values": {"mixing_energy_meV_per_atom": -21.6, "interaction_parameter_eV_per_shared_site": -0.192, "formation_energy_eV_per_atom": -0.656, "density_g_per_cm3": 8.15, "volume_Å3_per_atom": 12.34, "volume_above_vegards_law_percent": -0.1}, "ground_state": {"method": "r²SCAN", "program": "dft", "energy_above_hull_meV_per_atom": 62}, "notes_on_the_results": {"notes": ["Among measured and predicted phases the hull is of Nb2MoB2 (P4/mbm) and Nb3B2 (P4/mbm), and lies 84 meV per atom below the end members in this structure, from which the mixing energy is taken.", "The mixing energy takes the end members on the cell's own k-points, and would be −21.5 meV per atom with them on their usual meshes. In our tests on small cells of metals, the k-points left errors of up to 4 meV per atom in the mixing energy.", "The structure is the supercell's average, in Nb3B2's symmetry, and the atoms lie up to 0.05 Å from its sites. A learned potential took the relaxation's first steps, and DFT finished it."]}, "run_times": {"this_property": ["r²SCAN single point, 13 runs: from 3 s (10 atoms, 72 k-points, spin-polarised) to 67 s (20 atoms, 128 k-points, spin-polarised, light settings) on 4 vCPUs, summing to 3.3 min.", "r²SCAN relaxation (10 atoms, 300 k-points, 5 steps): 10 s on 4 vCPUs (Intel Xeon 6975P-C).", "r²SCAN single point with band energies (10 atoms, 350 k-points, bands at 183 k-points): 14 s on 4 vCPUs (Intel Xeon 6975P-C).", "The learned potential PET-MAD, first guess at the structure, which DFT may not use (10 atoms): 8 s on 4 vCPUs (AMD EPYC).", "r²SCAN single point, 5 runs (10 atoms): from 8 s (300 k-points, spin-polarised, light settings) to 10 s (704 k-points) on 4 vCPUs (Intel Xeon), summing to 44 s.", "r²SCAN single point, 3 runs: from 17 s (10 atoms, 840 k-points) to 4.1 min (60 atoms, 140 k-points) on 16 vCPUs (Intel Xeon), summing to 5.0 min.", "r²SCAN relaxation (10 atoms, 350 k-points, 5 steps): 11 s on 4 vCPUs (Intel Xeon).", "r²SCAN relaxation (60 atoms, 60 k-points, 5 steps): 2.0 min on 16 vCPUs (Intel Xeon).", "r²SCAN single point with band energies (10 atoms, 400 k-points, bands at 198 k-points): 5 s on 16 vCPUs (Intel Xeon).", "The learned potential PET-MAD, relaxations of the shaken end members, with the choice of their supercell (60 atoms): 19 s on 4 vCPUs (AMD EPYC).", "icet and the learned potential PET-MAD, search for a special quasirandom structure, and its relaxation to start DFT from (60 atoms): 23 s on 4 vCPUs (AMD EPYC).", "Together these used 2.2 vCPU-hours.", "Its runs, timed or not, include those on its pure end members."]}}